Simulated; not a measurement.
{"formula": "Sr2ScGaO5", "space_group": "Cmc2_1", "property": "elastic stiffness", "method": {"name": "r²SCAN, from the stresses under strains of about 1% with the atoms relaxed, at 0 K", "program": "dft", "known_error": "In our tests of r²SCAN on semiconductors and insulators without moments, the bulk modulus was typically 6% from the measured one (167 crystals), and the shear modulus 4%, mostly too high (57)."}, "notes": ["The constants are the independent ones, in Voigt's notation, with x along a and y in the plane of a and b.", "The first three moduli are a polycrystal's, as Hill's means of Reuss's and Voigt's bounds, and they give the sound speeds and the Debye temperature. The hydrostatic bulk modulus is a single crystal's, in the limit of zero pressure. The minimum conductivity is Cahill's estimate of what vibrations alone would carry in the same solid fully disordered, at high temperature, and isn't the crystal's.", "An elastically stable crystal can still have unstable vibrations.", "The remaining notes are on the crystal's structure and ground state.", "The gap in r²SCAN is typically 20 to 30% too narrow, by our tests."], "caution": "Some of these results are doubtful; see the notes after them.", "structure": {"cell": {"a": 3.283, "b": 14.19, "c": 10.525}, "sites": [["Sr", "4a", 0, 0.1068, 0], ["Sr", "4a", 0, 0.1369, 0.364], ["Sc", "4a", 0, 0.2146, 0.6515], ["Ga", "4a", 0, 0.4498, 0.2341], ["O", "4a", 0, 0.0479, 0.6465], ["O", "4a", 0, 0.2863, 0.0243], ["O", "4a", 0, 0.3194, 0.2836], ["O", "4a", 0, 0.3522, 0.6749], ["O", "4a", 0, 0.496, 0.8897]], "relaxed_in": "r²SCAN", "starting_structure": "a calculated one from the Alexandria database"}, "values": {"bulk_modulus_GPa": 86.5, "shear_modulus_GPa": 48.0, "young_modulus_GPa": 122, "poisson_ratio": 0.27, "elastically_stable": true, "elastic_constants_GPa": {"C11": 240, "C12": 58.5, "C13": 38.4, "C22": 120, "C23": 78.3, "C33": 99.7, "C44": 62.3, "C55": 55.2, "C66": 71.5}, "density_g_per_cm3": 5.01, "hydrostatic_bulk_modulus_GPa": 83.0, "bulk_modulus_bounds_GPa": [83.0, 90.0], "shear_modulus_bounds_GPa": [39.2, 56.8], "universal_anisotropy_index": 2.3, "bulk_over_shear_modulus": 1.8, "young_moduli_along_x_y_z_GPa": [212, 54.6, 48.5], "linear_compressibilities_along_x_y_z_per_TPa": [2.41, 2.51, 7.13], "longitudinal_sound_speed_km_per_s": 5.48, "transverse_sound_speed_km_per_s": 3.09, "mean_sound_speed_km_per_s": 3.44, "debye_temperature_K": 429, "minimum_lattice_thermal_conductivity_W_per_m_K": 1.1}, "ground_state": {"method": "r²SCAN", "program": "dft", "energy_above_hull_meV_per_atom": 64, "magnetic_order": "none"}, "notes_on_the_results": {"notes": ["The crystal is so anisotropic that its polycrystal's shear modulus, and what follows from that, is only a rough guide.", "The remaining notes are on the crystal's structure and ground state.", "The crystal lies 64 meV per atom above another structure of this formula, one from the Materials Project in space group Ima2."]}, "run_times": {"this_property": ["r²SCAN relaxation in a fixed cell for the elastic constants, 7 runs (18 atoms, 80 k-points): from 18 s (5 steps) to 40 s (6 steps) on 16 vCPUs, summing to 3.2 min."]}}